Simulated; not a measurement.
{"formula": "VGe", "space_group": "P2_13", "property": "Bader charges", "method": {"name": "r²SCAN, with Bader's analysis of the density", "program": "our DFT code", "known_error": "In our tests on over 100 crystals, our DFT code's and VASP's mean charges of an element differed by 0.01 e in the median, and by about 0.3 e at most, in perchlorates, where our DFT code's match a calculation with all the electrons."}, "notes": ["A Bader charge is not an oxidation state: in a salt it's usually smaller, and in an alloy it also counts how the atoms share the space.", "Our own script averages the atoms' charges, and gives any maximum of the density on a bond between two like atoms of a non-metal or metalloid to those atoms.", "Electrons between the atoms, as in an electride, count as an atom's unless the density has a maximum there."], "structure": {"cell": {"a": 4.842}, "sites": [["V", "4a", 0.1122, 0.1122, 0.1122], ["Ge", "4a", 0.4039, 0.4039, 0.4039]], "relaxed_in": "r²SCAN", "starting_structure": "a calculated one from the Alexandria database"}, "values": {"mean_charges_e": {"V": 0.85, "Ge": -0.85}, "mean_basin_volumes_Å3": {"V": 11.0, "Ge": 17.4}}, "ground_state": {"method": "r²SCAN", "program": "our DFT code", "energy_above_hull_meV_per_atom": 75, "magnetic_order": "none"}, "run_times": {"this_property": ["Our DFT code, r²SCAN single point with Bader charges (8 atoms, 864 k-points): 26 s on 4 vCPUs (AMD EPYC)."]}}